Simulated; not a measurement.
{"formula": "MgCd2ZnTe4", "space_group": "I-4", "property": "point defect", "of": {"defect": "Al on Mg's site"}, "method": {"name": "HSE06 supercell at one k-point, with the atoms held where r²SCAN+rVV10 left them after a search in PBEsol, and corrected for its size", "program": "VASP 6.6.1, with our DFT code for the band gap and the permittivities, and pydefect 0.10.1 for the correction", "known_error": "Twenty donors' levels were 0.13 eV from measured ones on average, but the eight deeper than 0.1 eV were 0.3 off and the worst 1.2."}, "notes": ["Charges from +1 to −1 were calculated, in a supercell of 48 atoms whose images lie 11.9 Å apart. There, at one mean-value k-point, away from Γ, VASP relaxed eleven defect structures with PBEsol, and then, with r²SCAN+rVV10, the best at each charge that the defect held. A relaxation stops, often at its first step in the second functional, once it is predicted to gain under 4 meV more in the first or 8 meV in the second, and that gain is counted. One that runs out of steps may have up to 50 meV left. The size correction (after Kumagai and Oba) uses a static permittivity of 9.5 to 9.6 by axis.", "Only the nearest neighbours are listed, so longer bonds may be left out.", "A shallow level's depth isn't the hybrid's own, since the model takes its mass and permittivity from the study in r²SCAN.", "The remaining notes are on the crystal's structure and ground state.", "The gap in r²SCAN+rVV10 is typically 20 to 30% too narrow, by our tests.", "With spin–orbit coupling a gap in r²SCAN+rVV10 is usually too narrow, so it needn't be nearer the real one than the gap without."], "structure": {"cell": {"a": 6.387, "c": 12.766}, "sites": [["Mg", "2a", 0, 0, 0], ["Cd", "2b", 0, 0, 0.5], ["Cd", "2c", 0, 0.5, 0.25], ["Zn", "2d", 0, 0.5, 0.75], ["Te", "8g", 0.2345, 0.2593, 0.8711]], "relaxed_in": "r²SCAN+rVV10", "starting_structure": "a calculated one from the Open Quantum Materials Database"}, "values": {"host_band_gap_eV": 2.14, "stable_charges": [1, 0], "transition_levels": [{"charges": "+1/0", "above_valence_band_eV": 2.12, "below_conduction_band_eV": 0.02, "kind": "shallow donor"}]}, "ground_state": {"method": "r²SCAN+rVV10", "program": "our DFT code", "energy_above_hull_meV_per_atom": 8, "magnetic_order": "none"}, "notes_on_the_results": {"notes": ["VASP then ran HSE06 on three of the defect's structures and on the perfect cell, with the atoms held. Those are the states that were stable in r²SCAN or might become so, and the hybrid hasn't tested any other charge. The valence-band top is the perfect cell's highest level, moved by r²SCAN's step from its k-point to the true top, and the gap of 2.1 eV is HSE06's by our DFT code. These values leave out spin–orbit coupling, which narrows the ground state's gap by 0.26 eV.", "As the Fermi level rises through the gap, the defect's charge goes from +1 to 0. (+1/0) is shallow: no deeper state of its electron was found, and a hydrogen-like model with a calculated band mass of 0.14 free-electron masses binds it by roughly 0.021 eV. No negative state was found to be stable in the gap (though the crossing (+1/−1) lies only 0.24 eV inside the conduction band).", "Counting from the valence-band top, the study from r²SCAN+rVV10's energies, in the same gap, has (+1/0) shallow, about 0.021 eV from the conduction-band bottom by a hydrogen-like model.", "At a charge of +1, it has 4 Te at 2.65 Å, where Mg had 4 Te at 2.77 Å."]}, "run_times": {"this_property": ["Our DFT code, r²SCAN single point, 2 runs (8 atoms): 14 s (128 k-points) and 20 s (32 k-points) on 4 vCPUs.", "Our DFT code, r²SCAN single point with band energies (8 atoms, 32 k-points, bands at 49 k-points): 5 s on 16 vCPUs (AMD EPYC).", "Our DFT code, r²SCAN single point with band energies, 2 runs (8 atoms): 6 s (75 k-points, bands at 4 k-points) and 12 s (32 k-points, bands at 13 k-points) on 4 vCPUs.", "Our DFT code, HSE06 single point with band energies (8 atoms, 32 k-points, bands at 1 k-point): 43 s on 16 vCPUs (Intel Xeon).", "Our DFT code, r²SCAN DFPT Γ-point phonons, permittivity and Born charges with their ground state (8 atoms, 75 k-points, 7×7×7 k-mesh for the density and further k-points of its own for the field's response): 3.4 min on 4 vCPUs (Intel Xeon 6975P-C).", "pydefect, finite-size charge corrections, 13 runs: 1 to 4 s each on 4 vCPUs, summing to 26 s.", "Its runs, timed or not, include those on the perfect crystal, and the semilocal search for the defect's structures."]}}